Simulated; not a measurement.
{"formula": "W2MoSe2S4", "space_group": "P-6m2", "property": "point defect", "of": {"defect": "F on Se's site"}, "method": {"name": "HSE06 supercell at one k-point, with the atoms held where r²SCAN+rVV10 left them after a search in PBEsol, and corrected for its size", "program": "VASP 6.6.1, with our DFT code for the band gap and the permittivities, and pydefect 0.10.1 for the correction"}, "notes": ["Charges from +1 to −1 were calculated, in a supercell of 81 atoms whose images lie 9.6 Å apart. There, at one mean-value k-point, away from Γ, VASP relaxed eleven defect structures with PBEsol, and then, with r²SCAN+rVV10, the best at each charge that the defect held. A relaxation stops, often at its first step in the second functional, once it is predicted to gain under 4 meV more in the first or 8 meV in the second, and that gain is counted. One that runs out of steps may have up to 50 meV left. The size correction (after Kumagai and Oba) uses a static permittivity of 5.1 to 14.0 by axis.", "Only the nearest neighbours are listed, so longer bonds may be left out.", "The remaining notes are on the crystal's structure and ground state.", "The gap in r²SCAN+rVV10 is typically 20 to 30% too narrow, by our tests."], "caution": "Some of these results are doubtful; see the notes after them.", "structure": {"cell": {"a": 3.21, "c": 19.655}, "sites": [["W", "2g", 0, 0, 0.327], ["Mo", "1c", "1/3", "2/3", 0], ["Se", "2g", 0, 0, 0.086], ["S", "2h", "1/3", "2/3", 0.2481], ["S", "2h", "1/3", "2/3", 0.4058]], "relaxed_in": "r²SCAN+rVV10", "starting_structure": "a calculated one from the Alexandria database"}, "values": {"host_band_gap_eV": 1.48, "stable_charges": [1, 0], "transition_levels": [{"charges": "+1/0", "above_valence_band_eV": 0.98, "below_conduction_band_eV": 0.49}]}, "ground_state": {"method": "r²SCAN+rVV10", "program": "our DFT code", "energy_above_hull_meV_per_atom": 20, "magnetic_order": "none"}, "notes_on_the_results": {"notes": ["VASP then ran HSE06 on three of the defect's structures and on the perfect cell, with the atoms held. Those are the states that were stable in r²SCAN or might become so, and the hybrid hasn't tested any other charge. The valence-band top is the perfect cell's highest level, moved by r²SCAN's step from its k-point to the true top, and the gap of 1.5 eV is HSE06's by our DFT code. These values leave out spin–orbit coupling, which narrows the ground state's gap by 0.05 eV.", "As the Fermi level rises through the gap, the defect's charge goes from +1 to 0. (+1/0) lies 0.98 eV above the valence-band top and 0.49 eV below the conduction-band bottom. No negative state was found to be stable in the gap (though the crossing (0/−1) lies only 0.35 eV inside the conduction band).", "Counting from the valence-band top, the study from r²SCAN+rVV10's energies, in the same gap, has (+1/0) at 1.05 eV.", "At a charge of +1, it has 3 Mo at 2.19 Å, where Se had 3 Mo at 2.51 Å, and lies 0.5 Å off the site. At a charge of 0, with one unpaired electron and 73% of the atoms' spin on one Mo, it has 3 Mo at 2.15 to 2.60 Å, where Se had 3 Mo at 2.51 Å, and lies 0.4 Å off the site.", "At a charge of −1 the extra electrons spread widely from each of the search's usual starting structures that settled in PBEsol, whose conduction band lies too low. A DX centre isn't ruled out."], "on_the_method": {"known_error": "Twenty donors' levels were 0.13 eV from measured ones on average, but the eight deeper than 0.1 eV were 0.3 off and the worst 1.2."}}, "run_times": {"this_property": ["Our DFT code, r²SCAN single point, 2 runs (9 atoms): 16 s (98 k-points) and 18 s (288 k-points) on 4 vCPUs (AMD EPYC).", "Our DFT code, r²SCAN single point with band energies, 3 runs (9 atoms, 98 k-points): from 13 s (bands at 28 k-points) to 22 s (bands at 67 k-points) on 4 vCPUs (AMD EPYC), summing to 48 s.", "Our DFT code, HSE06 single point with band energies (9 atoms, 162 k-points, bands at 1 k-point): 62 s on 16 vCPUs (Intel Xeon).", "Our DFT code, r²SCAN single point with band energies (9 atoms, 162 k-points, bands at 4 k-points): 8 s on 4 vCPUs (Intel Xeon).", "Our DFT code, r²SCAN DFPT Γ-point phonons, permittivity and Born charges with their ground state (9 atoms, 200 k-points, further k-points of its own for the field's response): 52 s on 16 vCPUs (Intel Xeon).", "pydefect, finite-size charge corrections, 12 runs: 2 to 4 s each on 4 vCPUs (AMD EPYC), summing to 34 s.", "Its runs, timed or not, include those on the perfect crystal, and the semilocal search for the defect's structures."]}}